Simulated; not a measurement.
{"material": "amorphous SiO₂/largely crystalline HfO₂ with an oxide layer of 50% B and 50% Ca", "family": "dipole layers between amorphous silica and largely crystalline hafnia", "design": {"dopant": "Ca", "codopant": "B", "share": 50}, "added_cations_1e14_per_cm2": {"B": 3.63, "Ca": 3.63}, "method": "Learned potentials made this structure. NEP89 quenched the two films, and PET-MAD relaxed them, and then, with every mass set to 25 u, melted the middle of the stack at 5000 K, held it at 3200 K for 4.5 ps, cooled it to 1400 K in 9 ps and then to 100 K, and relaxed it. r²SCAN at 500 eV (PAW, Γ point, dipole correction) then relaxed it for up to 12 steps, towards 0.12 eV/Å. Atoms tagged 0 stayed where the potentials put them, and those tagged 2 moved as one body. The undoped stacks' and crystalline oxides' values were calculated beforehand in the DFT code, with the same PAW files. A threshold shift is the vacuum step of a blank, which is the same stack with a layer of HfO₂, less this stack's.", "check_against_measurements": "This method missed its check: for six elements, differences between mean shifts were 0.32 V off, where 0.25 was allowed and predicting no change gives 0.44. That supports a large change's direction, and not its size. The other quantities are unchecked. No measured shift was compared for B. No measured shift was compared for Ca.", "limits": "There is no silicon channel, gate metal or fixed charge, and the layer was put at the interface by hand. The potentials have no explicit long-range electrostatics. PET-MAD's energies favour large dipoles more than r²SCAN's do, so it probably exaggerates differences between layers. The slab's free faces can set its gap. The melt's height is fixed by an assumed volume for each oxide, which the added thickness mostly repeats.", "note": "This is one small glass. Its step scatters from glass to glass by 0.6 to 1.2 V, depending on the layer, so only the mean of many is a prediction. A state's shares are as the DFT code divides it among the atoms, and another division would give other shares.", "zero_of_the_shifts": "The blank only adds HfO₂ to HfO₂, which should shift nothing, yet its vacuum step lies 0.26 ± 0.05 V from that of the stack with no layer, for an unknown cause. So the zero of these shifts is unsure by about that much, and those from the blank were mostly more negative than the measured ones.", "threshold_shift_of_all_cells_V": {"mean": -0.657, "standard_error": 0.076, "cells": 128, "mean_from_the_stack_with_no_layer": -0.392}, "r2SCAN": {"vacuum_step_hafnia_less_silica_eV": -0.95, "slab_gap_eV": 4.145, "highest_filled_state_shares": {"Si": 0.01, "O": 0.94, "Hf": 0.02, "Ca": 0.02, "B": 0.02}, "lowest_empty_state_shares": {"Si": 0.0, "O": 0.4, "Hf": 0.6, "Ca": 0.0, "B": 0.0}, "threshold_shift_V": -0.578, "largest_force_left_eV_per_angstrom": 0.515, "dopants": {"B": {"effective_coordination_number": 2.92, "oxygen_bond_angstrom": 1.376, "share_of_its_oxygens_on_Si": 0.08, "share_of_its_oxygens_on_Hf": 0.83}, "Ca": {"effective_coordination_number": 5.28, "oxygen_bond_angstrom": 2.352, "share_of_its_oxygens_on_Si": 0.56, "share_of_its_oxygens_on_Hf": 0.61}}, "Si_O_Si_bridges": 44, "oxygens_on_one_Si": 8, "O_O_bonds": 0}, "structure_from_the_learned_potentials": {"cell_angstrom": [10.5, 10.5, 29.0], "elements": "Si O O O O O O O O O Si O Si O O Si Si Si O O O O Si O O O O O Si O O Si O O O Si Si O O O O O O O O Si O Si O O Si Si Si O Si Si Si Si O O Si O O Si O O O Si O O Si O O O Hf Hf Hf O O Hf Hf O O O O Hf O O O Hf O O Hf O O O Hf O O Hf Hf Hf O Hf O O O O Hf O Hf O O O Hf Hf O O O O Hf O Hf O Hf O O O O Hf O O O O O O O Hf O O O O Hf Hf Ca Ca B Ca O O Ca B O O O O O B B O O O", "tags": "101111111000101100001001001001001111110001001000101111111000110011000111211211111111222211121212121221211221222221112122212122121222112111211222111111111111111111", "positions_angstrom": [[6.684, 4.291, 11.874], [1.604, 3.578, 8.9], [9.066, 1.602, 9.865], [10.272, 3.528, 10.975], [7.578, 5.577, 12.314], [8.027, 9.721, 10.119], [7.142, 0.136, 12.583], [6.011, 4.569, 10.402], [5.395, 9.841, 10.867], [5.848, 6.997, 9.263], [1.526, 3.075, 7.367], [8.261, 9.441, 5.636], [9.13, 2.414, 11.252], [1.726, 1.472, 7.302], [9.73, 7.003, 12.124], [0.094, 9.14, 14.856], [8.939, 3.014, 6.282], [4.393, 4.19, 7.309], [9.164, 0.213, 7.759], [5.529, 4.785, 6.25], [4.09, 1.534, 10.947], [5.599, 0.946, 6.464], [9.341, 0.075, 6.141], [0.431, 9.831, 13.409], [7.541, 5.536, 7.82], [2.897, 3.779, 6.703], [3.577, 2.404, 13.385], [0.413, 10.182, 5.879], [8.28, 0.438, 9.079], [1.858, 7.02, 12.228], [4.138, 5.215, 8.542], [7.196, 8.347, 6.268], [0.854, 5.716, 10.283], [7.207, 8.087, 11.899], [2.612, 10.305, 10.217], [0.407, 0.967, 13.217], [1.875, 8.991, 9.621], [5.649, 3.999, 13.055], [1.435, 9.415, 8.119], [3.192, 10.084, 6.231], [8.231, 4.339, 5.579], [9.554, 1.473, 12.486], [5.116, 2.912, 8.005], [6.744, 0.899, 8.794], [8.389, 6.684, 9.992], [7.1, 5.345, 6.26], [7.702, 2.66, 7.306], [7.386, 6.855, 8.764], [3.046, 7.92, 10.053], [7.171, 6.848, 5.58], [1.137, 4.124, 10.353], [4.999, 5.715, 9.845], [2.896, 2.26, 11.911], [7.709, 3.061, 11.635], [4.209, 0.083, 10.037], [8.206, 6.866, 11.599], [6.997, 9.62, 11.393], [1.708, 10.411, 6.863], [7.702, 8.119, 7.797], [9.097, 1.572, 5.49], [3.314, 7.386, 11.608], [3.96, 8.36, 12.726], [4.488, 10.1, 8.46], [6.295, 1.896, 7.603], [0.553, 8.378, 10.326], [1.624, 1.305, 12.184], [5.653, 8.899, 6.286], [4.717, 10.113, 6.851], [10.487, 3.394, 6.793], [2.394, 3.672, 11.3], [0.578, 7.014, 11.237], [4.225, 6.111, 11.217], [4.888, 5.92, 23.51], [1.437, 5.952, 19.859], [4.375, 3.898, 14.622], [6.327, 9.423, 21.983], [0.135, 2.193, 18.429], [9.683, 3.266, 16.93], [4.023, 5.931, 19.719], [7.839, 0.704, 19.321], [2.718, 7.551, 19.418], [3.288, 5.587, 17.461], [6.374, 4.152, 17.856], [6.525, 5.896, 19.833], [2.447, 5.922, 23.458], [1.077, 2.422, 21.978], [10.139, 9.422, 23.509], [5.212, 0.673, 21.692], [1.472, 2.463, 19.929], [5.451, 2.078, 17.654], [9.435, 8.212, 18.176], [10.461, 7.672, 21.695], [2.03, 6.5, 15.868], [5.213, 7.671, 21.696], [7.016, 7.08, 17.576], [10.463, 4.173, 21.694], [0.502, 9.39, 17.928], [2.447, 2.422, 23.451], [3.865, 9.458, 19.823], [8.993, 4.171, 23.087], [6.33, 2.422, 21.988], [7.827, 4.187, 19.455], [10.139, 5.922, 23.509], [7.98, 7.458, 19.29], [1.242, 3.861, 17.763], [5.212, 4.171, 21.695], [2.488, 0.67, 21.496], [4.219, 2.482, 16.108], [1.078, 5.923, 21.983], [2.447, 9.426, 23.456], [3.74, 4.17, 23.084], [7.698, 2.425, 23.465], [7.74, 4.168, 21.503], [7.068, 0.951, 17.495], [2.641, 4.44, 19.239], [5.257, 6.159, 18.019], [7.74, 0.677, 21.503], [9.065, 2.55, 19.613], [7.739, 7.672, 21.502], [4.888, 9.421, 23.507], [3.741, 0.67, 23.081], [6.492, 2.262, 19.744], [6.327, 5.921, 21.985], [5.64, 5.194, 15.929], [3.742, 7.67, 23.085], [7.697, 9.425, 23.456], [7.042, 9.386, 19.751], [2.49, 4.174, 21.497], [1.324, 9.364, 19.808], [8.992, 7.671, 23.086], [10.141, 2.42, 23.507], [10.461, 0.671, 21.691], [1.754, 7.777, 17.665], [0.448, 1.625, 14.677], [4.888, 2.419, 23.51], [3.883, 2.634, 18.994], [1.686, 0.828, 17.941], [2.943, 0.883, 19.471], [7.698, 5.923, 23.458], [1.046, 9.801, 16.018], [9.014, 5.651, 19.182], [2.49, 7.672, 21.501], [1.077, 9.422, 21.982], [8.993, 0.671, 23.086], [8.683, 1.258, 15.682], [5.132, 0.666, 13.046], [3.642, 8.718, 14.083], [2.504, 0.969, 15.566], [6.758, 3.037, 15.808], [3.831, 10.014, 14.42], [8.917, 7.15, 16.14], [0.163, 4.265, 16.932], [0.152, 5.442, 16.321], [4.515, 0.178, 18.016], [0.41, 7.548, 14.976], [9.077, 9.395, 15.365], [2.828, 5.006, 14.767], [4.48, 9.406, 18.59], [6.403, 4.167, 16.405], [4.546, 8.129, 18.096], [9.584, 0.457, 18.195], [3.23, 7.771, 14.96]]}, "structure_after_r2SCAN": {"cell_angstrom": [10.5, 10.5, 29.0], "elements": "Si O O O O O O O O O Si O Si O O Si Si Si O O O O Si O O O O O Si O O Si O O O Si Si O O O O O O O O Si O Si O O Si Si Si O Si Si Si Si O O Si O O Si O O O Si O O Si O O O Hf Hf Hf O O Hf Hf O O O O Hf O O O Hf O O Hf O O O Hf O O Hf Hf Hf O Hf O O O O Hf O Hf O O O Hf Hf O O O O Hf O Hf O Hf O O O O Hf O O O O O O O Hf O O O O Hf Hf Ca Ca B Ca O O Ca B O O O O O B B O O O", "tags": "101111111000101100001001001001001111110001001000101111111000110011000111211211111111222211121212121221211221222221112122212122121222112111211222111111111111111111", "positions_angstrom": [[6.742, 4.216, 11.769], [1.604, 3.578, 8.9], [9.11, 1.628, 9.791], [10.294, 3.553, 10.994], [7.584, 5.517, 12.278], [8.092, 9.768, 10.187], [7.335, 0.007, 12.758], [6.148, 4.54, 10.279], [5.567, 10.061, 10.9], [5.848, 6.997, 9.263], [1.526, 3.075, 7.367], [8.261, 9.441, 5.636], [9.206, 2.39, 11.195], [1.726, 1.472, 7.302], [9.752, 6.957, 12.08], [0.422, 8.907, 14.284], [8.939, 3.014, 6.282], [4.393, 4.19, 7.309], [9.164, 0.213, 7.759], [5.529, 4.785, 6.25], [4.104, 1.62, 10.782], [5.599, 0.946, 6.464], [9.341, 0.075, 6.141], [0.683, 9.754, 12.913], [7.541, 5.536, 7.82], [2.897, 3.779, 6.703], [3.525, 2.385, 13.285], [0.413, 10.182, 5.879], [8.28, 0.438, 9.079], [1.928, 6.967, 12.048], [4.138, 5.215, 8.542], [7.196, 8.347, 6.268], [0.775, 5.715, 10.177], [7.229, 8.051, 11.893], [2.745, 10.128, 10.293], [0.59, 0.895, 12.955], [1.929, 8.929, 9.573], [5.648, 3.737, 12.824], [1.435, 9.415, 8.119], [3.192, 10.084, 6.231], [8.231, 4.339, 5.579], [9.64, 1.392, 12.395], [5.116, 2.912, 8.005], [6.744, 0.899, 8.794], [8.401, 6.675, 9.976], [7.1, 5.345, 6.26], [7.702, 2.66, 7.306], [7.386, 6.855, 8.764], [3.02, 7.73, 9.801], [7.171, 6.848, 5.58], [1.142, 4.151, 10.33], [5.068, 5.653, 9.788], [2.941, 2.337, 11.777], [7.755, 2.961, 11.604], [4.282, 0.096, 10.053], [8.215, 6.825, 11.576], [7.07, 9.615, 11.467], [1.708, 10.411, 6.863], [7.702, 8.119, 7.797], [9.097, 1.572, 5.49], [3.356, 7.267, 11.357], [4.13, 8.325, 12.25], [4.488, 10.1, 8.46], [6.295, 1.896, 7.603], [0.575, 8.378, 10.279], [1.643, 1.392, 11.851], [5.653, 8.899, 6.286], [4.717, 10.113, 6.851], [10.487, 3.394, 6.793], [2.431, 3.776, 11.243], [0.586, 7.002, 11.149], [4.25, 5.956, 11.132], [5.519, 5.517, 22.809], [2.087, 5.534, 19.145], [4.461, 3.927, 14.525], [6.958, 9.02, 21.283], [0.632, 1.855, 17.737], [9.961, 3.438, 16.877], [4.585, 5.506, 18.845], [8.413, 0.308, 18.648], [3.376, 7.17, 18.769], [4.063, 4.921, 16.497], [7.028, 3.717, 17.126], [7.124, 5.474, 19.091], [3.077, 5.519, 22.758], [1.707, 2.019, 21.278], [10.77, 9.019, 22.809], [5.843, 0.27, 20.992], [2.0, 2.077, 19.2], [6.029, 1.712, 17.091], [9.995, 7.842, 17.496], [11.092, 7.27, 20.995], [2.392, 6.48, 15.196], [5.844, 7.268, 20.996], [7.644, 6.686, 16.896], [11.093, 3.77, 20.993], [1.036, 9.033, 17.33], [3.077, 2.02, 22.751], [4.492, 9.043, 19.144], [9.623, 3.768, 22.386], [6.96, 2.019, 21.288], [8.593, 3.827, 18.683], [10.77, 5.519, 22.809], [8.57, 7.082, 18.648], [1.788, 3.51, 17.016], [5.843, 3.768, 20.995], [3.119, 0.267, 20.796], [4.672, 2.226, 15.65], [1.708, 5.52, 21.283], [3.077, 9.023, 22.756], [4.371, 3.767, 22.384], [8.328, 2.022, 22.765], [8.371, 3.765, 20.802], [7.59, 0.515, 16.835], [3.232, 3.994, 18.49], [5.932, 5.728, 17.271], [8.371, 0.274, 20.802], [9.668, 2.088, 19.057], [8.37, 7.269, 20.801], [5.518, 9.018, 22.807], [4.371, 0.267, 22.381], [7.089, 1.884, 19.041], [6.957, 5.518, 21.285], [6.34, 4.831, 15.236], [4.372, 7.268, 22.385], [8.328, 9.022, 22.756], [7.612, 8.991, 19.094], [3.121, 3.771, 20.797], [1.955, 9.032, 19.146], [9.622, 7.268, 22.385], [10.771, 2.018, 22.806], [11.092, 0.268, 20.991], [2.373, 7.432, 17.071], [0.676, 1.393, 14.464], [5.518, 2.017, 22.81], [4.454, 2.21, 18.425], [2.212, 0.474, 17.272], [3.487, 0.443, 18.778], [8.328, 5.52, 22.758], [1.452, 9.465, 15.409], [9.668, 5.397, 18.808], [3.12, 7.269, 20.801], [1.708, 9.019, 21.281], [9.624, 0.269, 22.386], [8.547, 0.597, 14.651], [5.56, 1.284, 12.932], [4.053, 8.756, 13.581], [2.888, 0.769, 15.066], [7.266, 2.553, 15.076], [4.299, 10.059, 13.819], [9.303, 6.798, 15.413], [0.604, 4.205, 16.583], [0.62, 5.367, 15.967], [5.052, -0.217, 17.327], [0.782, 7.322, 14.321], [9.388, 9.006, 14.741], [2.955, 5.012, 14.035], [5.077, 9.004, 17.889], [7.002, 3.707, 15.673], [5.162, 7.722, 17.398], [10.163, 0.064, 17.625], [3.687, 7.813, 14.507]]}, "run_times": ["melt and quench of 2 cells with the learned potential PET-MAD, 64 runs (162 atoms): 2,116 to 6,489 s each on 4 vCPUs (AMD EPYC, Intel Xeon).", "r²SCAN relaxation, 128 runs (162 atoms): 113 to 1,052 s each on 16 vCPUs (AMD EPYC, Intel Xeon).", "HSE06 single point, 4 runs (162 atoms): 430 to 796 s each on 16 vCPUs (AMD EPYC, Intel Xeon)."]}